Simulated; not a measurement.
{"formula": "VO(PO4)", "space_group": "P4/n", "property": "point defect", "of": {"defect": "Si on V's site"}, "method": {"name": "r²SCAN+rVV10 supercell at one k-point, searched from several starting structures in PBEsol, corrected for its size, and set against HSE06's band edges", "program": "VASP 6.6.1, with our DFT code for the band edges and the permittivity, and pydefect 0.10.1 for the correction", "known_error": "Twenty-four acceptors' levels were 0.26 eV from measured ones on average, and mostly too deep; formation energies were 0.5 eV off for Schottky and Frenkel pairs, nearly all in halides, and a like calculation of neutral oxygen vacancies was 0.8 eV off."}, "notes": ["Charges from +3 to −1 were calculated, in a supercell of 84 atoms whose images lie 9.7 Å apart. There, at one mean-value k-point, away from Γ, VASP relaxed 18 defect structures with PBEsol, and then, with r²SCAN+rVV10, the best at each charge that the defect held. A relaxation stops, often at its first step in the second functional, once it is predicted to gain under 4 meV more in the first or 8 meV in the second, and that gain is counted. One that runs out of steps may have up to 50 meV left. The size correction (after Kumagai and Oba) uses a static permittivity of 3.8 to 18.3 by axis.", "This Si has no valence electron left to give once the defect's charge is −1, so at +1 the further holes are on the host's atoms. Only the nearest neighbours are listed, so longer bonds may be left out.", "The remaining notes are on the crystal's structure and ground state.", "The gap in r²SCAN+rVV10 is typically 20 to 30% too narrow, by our tests."], "caution": "Some of these results are doubtful; see the notes after them.", "structure": {"origin_choice": 2, "cell": {"a": 6.16, "c": 4.156}, "sites": [["V", "2c", 0.25, 0.25, 0.1235], ["P", "2a", 0.25, 0.75, 0], ["O", "2c", 0.25, 0.25, 0.7458], ["O", "8g", 0.0486, 0.7272, 0.7845]], "relaxed_in": "r²SCAN+rVV10", "starting_structure": "a calculated one from the Materials Project"}, "values": {"stable_charges": null, "transition_levels": null}, "ground_state": {"method": "r²SCAN+rVV10", "program": "our DFT code", "energy_above_hull_meV_per_atom": 21, "magnetic_order": "none"}, "notes_on_the_results": {"notes": ["The band edges are HSE06's, by our DFT code, 3.1 eV apart. Aligned by the mean electrostatic potential, HSE06's valence-band top lies 0.73 eV below r²SCAN+rVV10's, and its conduction-band bottom 0.56 eV above r²SCAN+rVV10's, whose gap is 1.81 eV with the supercell's settings. Unless it is said below, a deep level stays put while those edges move, so its depth changes by that edge's shift.", "The defect's levels aren't settled, since at a charge of 0 a run didn't finish or didn't settle.", "The study goes on without counting those runs of the defect, so none of the numbers below is settled. As the Fermi level rises through the gap, the defect's charge goes from +1 to 0, then −1. (+1/0) isn't settled: it comes out 0.27 eV above the valence-band top and 2.83 eV below the conduction-band bottom, but would move towards the trapped hole's level by as much as that one is too deep. The crossing (+1/−1) doesn't depend on that, and lies 0.82 eV above the valence-band top. (0/−1) lies 1.36 eV above the valence-band top and 1.74 eV below the conduction-band bottom: its hole traps itself on a single O (one with 1 Si and 1 V neighbours). That comes from the closed shell's own orbital, counted from the band edge, which avoids the self-interaction that spreads such a carrier. This level moves with that edge, so HSE06's shift is no part of its depth. A missing state could only deepen the acceptor level.", "At a charge of −1, it has 5 O at 1.60 to 1.79 Å, where V had 5 O at 1.57 to 1.88 Å, and lies 0.3 Å off the site. At a charge of +1, it has 5 O at 1.65 to 1.78 Å, where V had 5 O at 1.57 to 1.88 Å (of which 1 O is now 2.09 Å away), and lies 0.6 Å off the site, and one O atom has moved 1.0 Å off its site, and two O have formed a bond of 1.53 Å. At a charge of 0 the defect has the trapped hole. 80% of its orbital is on one O. The O's bond to Si, of 1.60 Å, lengthens by 0.02 Å, and its bond to V, of 1.98 Å, lengthens by 0.30 Å.", "Formation energy, not settled: 2.35 eV with the Fermi level in mid-gap (2.27 eV at the valence-band top and 0.80 eV at the conduction-band bottom), under the conditions of growth that favour the defect most, with chemical potentials, counted from the elements at 0 K, of −6.96 eV for Si and −6.22 eV for V, in equilibrium with O₂ gas at 1000 K and 1 bar, solid SiO₂ from the Materials Project and solid Si₅O(PO₄)₆ from the Materials Project.", "At a charge of 0 the defect can capture an electron from the conduction-band bottom, which frees 1.74 eV. Its luminescence isn't settled, since its levels aren't, so these numbers are only for information. The atoms then move, by 2.3 amu^½ Å in mass-weighted distance, and give 0.82 eV to phonons, so the emission peaks at 0.92 eV. Of that relaxation, 0.26 eV is the correction for the cell's size, mostly for the ions' polarisation beyond it. The motion and its forces are only those within the cell. By the forces that set off that motion, the phonons' mean energy is 63 meV, and so the Huang–Rhys factor is 13. That makes the band 0.53 eV wide at half its height in the cold, and 0.58 eV at 300 K. The two states' parabolas cross 0.26 eV up, which is the classical barrier to capture without light. Any error in HSE06's gap passes into these energies.", "These further numbers aren't settled. A state at a charge of +2 isn't counted, since this method can't put a further, loosely held hole on the same footing as the trapped first one. If it is counted, then by r²SCAN+rVV10's own states, at +2, +1 and −1, without the trapped one, (+2/+1) lies 0.44 eV above the valence-band top.", "The remaining notes are on the crystal's structure and ground state.", "The crystal lies 21 meV per atom above another structure of this formula, one from the Materials Project in space group P4/n too but with its atoms arranged differently."]}, "run_times": {"this_property": ["Our DFT code, r²SCAN single point, 2 runs (14 atoms): 7 s (54 k-points) and 11 s (216 k-points) on 4 vCPUs (AMD EPYC).", "Our DFT code, r²SCAN single point with band energies, 3 runs (14 atoms): from 6 s (54 k-points, bands at 6 k-points) to 12 s (54 k-points, bands at 67 k-points) on 4 vCPUs (AMD EPYC), summing to 28 s.", "Our DFT code, HSE06 single point with band energies (14 atoms, 54 k-points, bands at 1 k-point): 34 s on 16 vCPUs (AMD EPYC).", "Our DFT code, r²SCAN DFPT Γ-point phonons, permittivity and Born charges with their ground state (14 atoms, 90 k-points, further k-points of its own for the field's response): 34 s on 16 vCPUs (AMD EPYC).", "pydefect, finite-size charge corrections, 25 runs: 2 to 5 s each on 4 vCPUs (Intel Xeon), summing to 62 s.", "Its runs, timed or not, include those on the perfect crystal, and any on an element, but not those behind its hull of competing phases."]}}